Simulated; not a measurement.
{"formula": "BaH4I2O10·2H2O", "space_group": "C2/c", "property": "electric field gradients and quadrupole couplings", "method": {"name": "r²SCAN", "program": "dft", "known_error": "In our tests on 74 crystals, 83 quadrupole couplings of various elements lay typically 10% from the measured ones, and within 25% four times in five, though small ones can be far off."}, "notes": ["The gradients are for atoms at rest. Vzz is the tensor's principal value of largest size. A coupling is the size of eQVzz/h, for the isotope's tabulated quadrupole moment Q (Stone, IAEA, INDC(NDS)-0833, 2021). A site's number counts its element's sites in the structure's order.", "Spin–orbit coupling is left out, which can move the gradients at and beside I. In our tests it moved some heavy elements' by next to nothing, and Bi's in Bi₂Se₃ by over half.", "Our tests had no ²H. Where water or a CH₃, NH₃ or NH₄ group turns, a measured coupling is an average, and can be far smaller.", "The remaining notes are on the crystal's structure and ground state.", "The gap in r²SCAN is typically 20 to 30% too narrow, by our tests."], "caution": "Some of these results are doubtful; see the notes after them.", "values": {"sites": {"Ba": {"Vzz_1e21_V_per_m2": 5.21, "asymmetry": 0.28, "isotope": "137Ba", "quadrupole_coupling_size_MHz": 29.7, "highest_NQR_line_MHz": 15.1}, "H1": {"Vzz_1e21_V_per_m2": 3.7, "asymmetry": 0.09, "isotope": "2H", "quadrupole_coupling_size_MHz": 0.256, "highest_NQR_line_MHz": 0.198}, "H2": {"Vzz_1e21_V_per_m2": 3.81, "asymmetry": 0.09, "isotope": "2H", "quadrupole_coupling_size_MHz": 0.263, "highest_NQR_line_MHz": 0.203}, "H3": {"Vzz_1e21_V_per_m2": 2.86, "asymmetry": 0.12, "isotope": "2H", "quadrupole_coupling_size_MHz": 0.197, "highest_NQR_line_MHz": 0.154}, "H4": {"Vzz_1e21_V_per_m2": 2.73, "asymmetry": 0.17, "isotope": "2H", "quadrupole_coupling_size_MHz": 0.189, "highest_NQR_line_MHz": 0.149}, "I": {"Vzz_1e21_V_per_m2": -12.7, "asymmetry": 0.62, "Vzz_axis": "at 35° to its shortest bond (to O)", "isotope": "127I", "quadrupole_coupling_size_MHz": 212, "highest_NQR_line_MHz": 59.7}, "O1": {"Vzz_1e21_V_per_m2": -13.2, "asymmetry": 0.9, "isotope": "17O", "quadrupole_coupling_size_MHz": 8.19, "highest_NQR_line_MHz": 2.2}, "O2": {"Vzz_1e21_V_per_m2": -14.1, "asymmetry": 0.96, "isotope": "17O", "quadrupole_coupling_size_MHz": 8.74, "highest_NQR_line_MHz": 2.33}, "O3": {"Vzz_1e21_V_per_m2": 17.2, "asymmetry": 0.26, "isotope": "17O", "quadrupole_coupling_size_MHz": 10.7, "highest_NQR_line_MHz": 3.16}, "O4": {"Vzz_1e21_V_per_m2": -14.3, "asymmetry": 0.8, "isotope": "17O", "quadrupole_coupling_size_MHz": 8.87, "highest_NQR_line_MHz": 2.42}, "O5": {"Vzz_1e21_V_per_m2": -13.9, "asymmetry": 0.88, "isotope": "17O", "quadrupole_coupling_size_MHz": 8.6, "highest_NQR_line_MHz": 2.32}, "O6": {"Vzz_1e21_V_per_m2": 17.1, "asymmetry": 0.23, "isotope": "17O", "quadrupole_coupling_size_MHz": 10.6, "highest_NQR_line_MHz": 3.14}}}, "structure": {"cell": {"a": 12.757, "b": 7.978, "c": 9.471, "beta": 94.37}, "sites": [["Ba", "4e", 0, 0.063, 0.25], ["H", "8f", 0.0075, 0.284, 0.9641], ["H", "8f", 0.1181, 0.1995, 0.9959], ["H", "8f", 0.1241, 0.502, 0.6042], ["H", "8f", 0.1985, 0.2544, 0.7822], ["I", "8f", 0.2141, 0.3959, 0.3965], ["O", "8f", 0.044, 0.1767, 0.9721], ["O", "8f", 0.1025, 0.44, 0.515], ["O", "8f", 0.1192, 0.3761, 0.2473], ["O", "8f", 0.171, 0.1666, 0.7135], ["O", "8f", 0.1915, 0.1511, 0.4328], ["O", "8f", 0.244, 0.1106, 0.1047]], "relaxed_in": "r²SCAN", "starting_structure": "a calculated one from the Materials Project"}, "ground_state": {"method": "r²SCAN", "program": "dft", "energy_above_hull_meV_per_atom": 48, "magnetic_order": "none"}, "notes_on_the_results": {"notes": ["By Löwdin's projections, I's p orbital along the axis of Vzz holds 0.81 electrons, and the two across it 0.84 each on average. These counts move charge from anions to cations, so they compare only between sites with like neighbours, and to about 0.03 electron. In our tests an imbalance of under 0.2 electron followed the gradient poorly.", "Where the asymmetry is near 1, Vzz's sign and axis say little."]}, "run_times": {"this_property": ["r²SCAN single point with electric field gradients (46 atoms, 84 k-points): 16 s on 16 vCPUs (AMD EPYC).", "r²SCAN single point (46 atoms, 84 k-points): 24 s on 16 vCPUs (AMD EPYC).", "Together these used 11 vCPU-minutes."]}}